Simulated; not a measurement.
{"step": "SiCH3* → CH3* + Si*", "face": "C54-TiSi₂(111)", "about": "Part of a network of reactions for the thermal atomic layer deposition of TiSi2 on itself. The slab was cut from the crystal at rev-vdW-DF2's lattice (a = 4.805, b = 8.267, c = 8.541 Å), and is 6.9 Å thick, with its lowest 42% of atoms held and Si outermost. In rev-vdW-DF2 it had the lowest surface energy of 26 endings of 9 low-index faces that aren't polar, each in its smallest cell, at chemical potentials midway between those of the film's equilibria with its two neighbouring solids. In rev-vdW-DF2's tests of this slab with Cl, CO and an adatom, a finer k-mesh than the energies' moved an energy of adsorption by up to 0.01 eV (1.1%), a wider cell (where the site was the same) by 0.006 eV (0.5%), and more held layers by 0.04 eV (3.5%), where the percentages are of those energies' mean size. The film is taken to be this form of the crystal, though it may grow in another, or be amorphous.", "method": "Plane-wave PAW DFT in our DFT code. rev-vdW-DF2 made the structures and vibrations, from starts that learned potentials proposed, and r²SCAN+rVV10, optB88-vdW and RPBE are single points on those structures. optB88-vdW is close kin to rev-vdW-DF2, so their agreement shows little, and RPBE has no dispersion, so it binds large fragments too weakly. A star marks what is adsorbed. Each fragment is alone in its cell on a clean face, where a film that grows is crowded and rough. Energies are electronic, with no zero-point energy unless they say so. The slab is Ti24Si48, with its lowest 30 atoms held, in a cell of 1.36 nm² by 22.5 Å, with a dipole correction. Its k-mesh is 2×2 shifted for structures and 3×3 for energies, which are extrapolated from a Gaussian smearing of 0.2 eV. Each energy had a search for lower electronic states. rev-vdW-DF2's also tested for a magnet, and the other methods have spin only where it found one. Wavenumbers are with the slab held still, so by the reduced mass the stretch of a bond to one of its atoms is too low, by up to about half where that atom is much the lighter. Reactants and products are each at their lowest found, and apart, from runs that aren't among those timed here. Atoms count as bonded within 1.22 times the sum of their covalent radii plus 0.1 Å, and hollows of different stacking aren't told apart.", "search": "The learned potential PET-MAD began 18 scans and 40 guesses with the bonds half made, and refined the lowest, which it also tried at 24 other places. Another learned potential climbed from 32 copies of the lowest tops. DFT tried 3 of the lowest paths, and a lower one may exist. Moves between sites and conformers are taken to be faster than the step. One calculator jumped between all these structures, which is the likely cause of any warning on its trajectory's energy.", "known_errors": ["Against 15 barriers of small molecules on Ru, Rh, Ir and NiAl, derived from measurements (three are those of functionals that match molecular beams, one of them RPBE), the mean absolute error was 0.41 eV (46% of the mean size) in rev-vdW-DF2, 0.50 (55%) in r²SCAN+rVV10, 0.35 (39%) in optB88-vdW and 0.16 (18%) in RPBE. On average rev-vdW-DF2 put the 7 from the gas 0.56 eV (77%) too low, the 5 splittings on the surface 0.29 eV (31%) too low and the 3 recombinations 0.28 eV (22%) too high. In rev-vdW-DF2, 29 differences between them of over 0.2 eV (0.87 on average) were 58% off, and 86% had the right sign. So rev-vdW-DF2 missed our pass mark (0.2 eV and 25%, with differences under 50% off and 85% right in sign). RPBE met it. Trends between faces are barely tested. No measured case had a halogen, a precursor or a large ligand, or was on Mo or a silicide.", "A random 162 steps were searched again on PET-MAD alone, about three times as hard and from another seed. In rev-vdW-DF2 its top was over 0.1 eV lower (about 14% of a typical barrier) in 24, and that much higher in 11. Only 10 of the lower ones were converged saddles that lead to the products, and those were at most 0.5 eV lower.", "As a test of the program alone, VASP made r²SCAN+rVV10 single points on the same structures for 1099 steps of smaller fragments without spin. Its barriers differed from our DFT code's by a mean 0.004 eV (0.6% of their mean size), and by at most 0.03."], "outcome": "The top is a saddle that was converged on DFT's forces, with a negative curvature along its mode. DFT relaxations from its two sides gave the structures before and after it. Those could stop at 0.05 eV/Å, so either may be a shelf and no true minimum.", "top_above_the_reactants_eV": {"r²SCAN+rVV10": 1.39, "optB88-vdW": 1.32, "RPBE": 1.27}, "reaction_energy_eV": {"rev-vdW-DF2": 0.33, "r²SCAN+rVV10": 0.27, "optB88-vdW": 0.3, "RPBE": 0.35, "range": "0.08 eV, 26% of their mean size (0.06 eV without RPBE)", "signs": "agree"}, "rates": {"about": "By transition-state theory, at kT/h over the highest in free energy of the top and the two sides, with no tunnelling, diffusion or count of equivalent paths. Where two fragments meet, a constant is per site, and is to be multiplied by both coverages. The adsorbate's atoms vibrate harmonically on a rigid slab, with imaginary modes and those under 50 cm⁻¹ raised to that, which understates the entropy of what is loosely bound.", "°C": [200, 300, 400], "forward": {"rev-vdW-DF2_zero_point_change_to_the_top_eV": -0.04, "rev-vdW-DF2_prefactor_over_the_top_at_300_°C_per_s": "2.4e+12", "log10_rate_constant_per_s": {"rev-vdW-DF2": [-1.7, 0.8, 2.6], "r²SCAN+rVV10": [-2.0, 0.6, 2.4], "optB88-vdW": [-1.2, 1.2, 2.9], "RPBE": [-0.7, 1.6, 3.2], "range": [1.3, 1.0, 0.8], "range_without_RPBE": [0.8, 0.6, 0.5]}}, "backward": {"rev-vdW-DF2_zero_point_change_to_the_top_eV": -0.03, "rev-vdW-DF2_prefactor_over_the_top_at_300_°C_per_s": "1.1e+13", "log10_rate_constant_per_s": {"rev-vdW-DF2": [2.3, 4.2, 5.6], "r²SCAN+rVV10": [1.4, 3.4, 4.9], "optB88-vdW": [2.4, 4.3, 5.6], "RPBE": [3.4, 5.1, 6.3], "range": [2.0, 1.7, 1.4], "range_without_RPBE": [1.0, 0.9, 0.7]}}}, "in_rev-vdW-DF2": {"apart": {"SiCH3*": "Si to 3 Si and 2 Ti", "CH3*": "C to 1 Si", "Si*": "Si to 3 Si and 2 Ti"}, "along_the_path": {"before": {"eV_against_the_top_on_the_structures_mesh": -1.19, "parting_C1–Si5_Å": 1.9, "bonded": "Si to 3 Si and 2 Ti"}, "top": {"eV_against_the_top_on_the_structures_mesh": 0.0, "parting_C1–Si5_Å": 2.26, "bonded": "C to 1 Si; Si to 3 Si and 2 Ti"}, "after": {"eV_against_the_top_on_the_structures_mesh": -0.87, "parting_C1–Si5_Å": 3.33, "bonded": "C to 1 Si; Si to 3 Si and 2 Ti"}}, "at_the_top": {"bonds_to_the_slab_Å": {"C1–Si(s)": [2.26], "Si5–Si(s)": [2.35, 2.36, 2.42], "Si5–Ti(s)": [2.6, 2.93]}, "own_bonds_Å": {"C1–H2": 1.1, "C1–H3": 1.1, "C1–H4": 1.1, "C1–Si5": 2.26}, "bader_charge_e": -0.45, "bader_charges_e": {"C1": -0.53, "H2": 0.04, "H3": 0.03, "H4": 0.04, "Si5": -0.03}, "work_function_eV": {"clean": 4.68, "with_it": 4.43}, "d_band_centre_of_the_bonded_atoms_when_clean_eV": 1.08, "largest_move_of_a_slab_atom_Å": 0.89, "wavenumbers_cm-1": "277i 93 130 192 232 322 341 605 691 1161 1368 1388 2907 2963 3045", "structure_Å": "C1 0.00 0.00 2.33; H2 -0.65 0.87 2.51; H3 -0.31 -0.74 3.09; H4 1.05 0.29 2.49; Si5 0.03 -1.76 0.92; Si(s) -0.50 0.40 0.16; Ti(s) 1.14 -1.03 -1.70; Ti(s) -1.79 -1.79 -0.93; Si(s) 0.09 -3.45 -0.82; Si(s) 2.12 -2.71 0.36"}}, "notes_on_the_results": {"doubts": ["Si* moves an atom of the slab by 0.77 Å, so it doesn't simply lie on the face as that was cut.", "The top moves an atom of the slab by 0.89 Å, so it doesn't simply lie on the face as that was cut."]}, "run_times": ["a search for a fragment's poses with the learned potential PET-MAD (77 atoms): 165 s on 16 vCPUs (AMD EPYC).", "a search for a step's saddles with the learned potential PET-MAD (77 atoms): 867 s on 16 vCPUs (AMD EPYC).", "rev-vdW-DF2 search for a saddle and its ends in our DFT code, with the learned potential PET-MAD choosing the steps (77 atoms): 746 s on 16 vCPUs (AMD EPYC).", "rev-vdW-DF2 relaxation of a slab in our DFT code (72 atoms): 25 s on 16 vCPUs (AMD EPYC).", "rev-vdW-DF2 single point on a slab in our DFT code, with a search for lower electronic states, 3 runs (72 to 77 atoms): 15 to 302 s each on 16 vCPUs (AMD EPYC).", "r²SCAN+rVV10 single point on a slab in our DFT code, with a search for lower electronic states, 2 runs (72 to 77 atoms): 68 to 119 s each on 16 vCPUs (AMD EPYC).", "optB88-vdW single point on a slab in our DFT code, with a search for lower electronic states, 2 runs (72 to 77 atoms): 23 to 54 s each on 16 vCPUs (AMD EPYC).", "RPBE single point on a slab in our DFT code, with a search for lower electronic states, 2 runs (72 to 77 atoms): 31 to 45 s each on 16 vCPUs (AMD EPYC).", "searches for saddles and their ends with a learned potential, and not DFT (77 atoms): 28 s on one shared H100.", "rev-vdW-DF2 force constants of an adsorbate by finite differences in our DFT code (77 atoms): 521 s on 16 vCPUs (AMD EPYC)."]}